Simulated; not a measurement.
{"formula": "Mg3PdGa", "space_group": "Pmmn", "property": "Bader charges", "method": {"name": "r²SCAN, with Bader's analysis of the density", "program": "our DFT code", "known_error": "In our tests on over 100 crystals, our DFT code's and VASP's mean charges of an element differed by 0.01 e in the median, and by about 0.3 e at most, in perchlorates, where our DFT code's match a calculation with all the electrons."}, "notes": ["A Bader charge is not an oxidation state: in a salt it's usually smaller, and in an alloy it also counts how the atoms share the space.", "Our own script averages the atoms' charges, and gives any maximum of the density on a bond between two like atoms of a non-metal or metalloid to those atoms.", "Electrons between the atoms, as in an electride, count as an atom's unless the density has a maximum there."], "values": {"mean_charges_e": {"Mg": 1.5, "Pd": -2.6, "Ga": -1.88}, "mean_basin_volumes_Å3": {"Mg": 7.2, "Pd": 37.1, "Ga": 35.0}}, "structure": {"origin_choice": 2, "cell": {"a": 4.435, "b": 7.75, "c": 5.449}, "sites": [["Mg", "2a", 0.25, 0.25, 0.2449], ["Mg", "4e", 0.25, 0.0562, 0.7306], ["Pd", "2b", 0.25, 0.75, 0.4942], ["Ga", "2b", 0.25, 0.75, 0.0348]], "relaxed_in": "r²SCAN", "starting_structure": "a calculated one from the Alexandria database"}, "ground_state": {"method": "r²SCAN", "program": "our DFT code", "energy_above_hull_meV_per_atom": 27, "magnetic_order": "none"}, "run_times": {"this_property": ["Our DFT code, r²SCAN single point with Bader charges (10 atoms, 480 k-points): 34 s on 4 vCPUs (AMD EPYC)."]}}